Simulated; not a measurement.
{"formula": "Sr4TeSe3", "space_group": "P2/c", "property": "band gap", "method": {"name": "HSE06, without phonons or spin–orbit coupling, but for the values that name the coupling", "program": "dft", "known_error": "In our tests on 150 semiconductors to which it gave 1 to 4 eV, HSE06 missed the measured gap by 0.3 eV on average, and was up to about 1 eV too narrow in ionic ones."}, "notes": ["The change that spin–orbit coupling makes to the gap is from HSE06 made self-consistent with it.", "In our tests on 16 gaps under 4 eV, HSE06 with the coupling was 0.2 eV narrower than measured on average, and it can be 1 eV narrower in an ionic crystal."], "structure": {"cell": {"a": 7.779, "b": 8.989, "c": 7.776, "beta": 109.5}, "sites": [["Sr", "4g", 0.2522, 0.1184, 0.0073], ["Sr", "4g", 0.2626, 0.3679, 0.4981], ["Te", "2e", 0, 0.6256, 0.25], ["Se", "2e", 0, 0.1233, 0.25], ["Se", "2f", 0.5, 0.3731, 0.25], ["Se", "2f", 0.5, 0.8769, 0.25]], "relaxed_in": "r²SCAN+rVV10", "starting_structure": "a calculated one from the Alexandria database"}, "values": {"band_gap_eV": 2.78, "gap_type": "direct", "valence_top_at": "Γ", "conduction_bottom_at": "Γ", "least_direct_gap_eV": 2.78, "band_gap_with_spin_orbit_eV": 2.59, "least_direct_gap_with_spin_orbit_eV": 2.59}, "ground_state": {"method": "r²SCAN+rVV10", "program": "dft", "energy_above_hull_meV_per_atom": 17, "band_gap_eV": 2.35, "band_gap_with_spin_orbit_eV": 2.18, "magnetic_order": "none"}, "run_times": {"this_property": ["HSE06 single point with band energies (16 atoms, 20 k-points, bands at 4 k-points): 44 s on 16 vCPUs (AMD EPYC).", "HSE06 single point (16 atoms, 8 k-points): 17 s on 16 vCPUs (AMD EPYC).", "HSE06+SOC single point (16 atoms, 8 k-points): 94 s on 16 vCPUs (AMD EPYC).", "Together these used 41 vCPU-minutes."]}}